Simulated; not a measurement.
{"formula": "CeMo2O8", "space_group": "P-3m1", "property": "band gap", "method": {"name": "HSE06, without phonons or spin–orbit coupling, but for the values that name the coupling", "program": "dft", "known_error": "In our three tests on gaps that end in an empty f level, HSE06 without spin–orbit coupling lay 0 to 1.1 eV above the measured optical gap."}, "notes": ["HSE06's band edges were sought on its k-mesh, at points where the ground state's bands lie at or near their edges, and where its own levels pointed to a narrower gap. So a place that symmetry doesn't fix is usually taken from those bands, and is only rough.", "The change that spin–orbit coupling makes to the gap is from HSE06 made self-consistent with it.", "Coordinates of k are in the reciprocal axes of the conventional cell."], "caution": "The crystal's structure or ground state is in some doubt; see the notes after the results.", "values": {"band_gap_eV": 3.66, "gap_type": "indirect", "valence_top_at": "near k = (0, 0.33, 0.4)", "conduction_bottom_at": "A", "least_direct_gap_eV": 3.69, "least_direct_gap_at": "Γ", "band_gap_with_spin_orbit_eV": 3.49, "gap_type_with_spin_orbit": "indirect, but nearly direct", "valence_top_with_spin_orbit_at": "Γ", "least_direct_gap_with_spin_orbit_eV": 3.5}, "structure": {"cell": {"a": 6.279, "c": 4.84}, "sites": [["Ce", "1a", 0, 0, 0], ["Mo", "2d", "1/3", "2/3", 0.3449], ["O", "2d", "1/3", "2/3", 0.6972], ["O", "6i", 0.1754, 0.8246, 0.2415]], "relaxed_in": "r²SCAN+rVV10", "starting_structure": "a calculated one from the Alexandria database"}, "ground_state": {"method": "r²SCAN+rVV10", "program": "dft", "energy_above_hull_meV_per_atom": 52, "band_gap_eV": 2.22, "magnetic_order": "none"}, "notes_on_the_results": {"notes": ["The remaining notes are on the crystal's structure and ground state.", "The crystal's relaxation moved far from the starting structure."]}, "run_times": {"this_property": ["HSE06 single point with band energies (11 atoms, 80 k-points, bands at 6 k-points): 85 s on 16 vCPUs (Intel Xeon).", "r²SCAN+SOC single point with band energies (11 atoms, 48 k-points, with a search for the band edges over many further k-points): 13 s on 16 vCPUs (Intel Xeon).", "HSE06+SOC single point with band energies (11 atoms, 80 k-points, bands at 2 k-points): 5.1 min on 16 vCPUs (Intel Xeon).", "r²SCAN single point, 2 runs (11 atoms): 6 s (80 k-points) and 11 s (252 k-points) on 4 vCPUs (Intel Xeon).", "r²SCAN single point with band energies, 3 runs (11 atoms, 80 k-points): from 8 s (bands at 24 k-points) to 17 s (bands at 69 k-points) on 4 vCPUs (Intel Xeon), summing to 37 s.", "Together these used 1.9 vCPU-hours."]}}